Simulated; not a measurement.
{"formula": "MnNi2Pd6", "space_group": "C2/m", "property": "Bader charges", "method": {"name": "r²SCAN, with Bader's analysis of the density", "program": "our DFT code", "known_error": "In our tests on over 100 crystals, our DFT code's and VASP's mean charges of an element differed by 0.01 e in the median, and by about 0.3 e at most, in perchlorates, where our DFT code's match a calculation with all the electrons."}, "notes": ["Sites are numbered by element in the order of the structure's list, and are given only where an element's atoms differ by 0.05 e or more.", "A Bader charge is not an oxidation state: in a salt it's usually smaller, and in an alloy it also counts how the atoms share the space.", "Our own script averages the atoms' charges, and gives any maximum of the density on a bond between two like atoms of a non-metal or metalloid to those atoms.", "Electrons between the atoms, as in an electride, count as an atom's unless the density has a maximum there.", "The remaining notes are on the crystal's structure and ground state.", "r²SCAN can give a metal moments that are too large, or that the real one lacks, and can choose the wrong order."], "structure": {"cell": {"a": 8.435, "b": 3.893, "c": 8.044, "beta": 105.98}, "sites": [["Mn", "2a", 0, 0, 0], ["Ni", "4i", 0.3292, 0, 0.7703], ["Pd", "4i", 0.0028, 0, 0.3234], ["Pd", "4i", 0.3334, 0, 0.4442], ["Pd", "4i", 0.3355, 0, 0.1041]], "relaxed_in": "r²SCAN", "starting_structure": "a calculated one from the Alexandria database"}, "values": {"mean_charges_e": {"Mn": 0.92, "Ni": 0.29, "Pd": -0.25}, "charges_of_unlike_sites_e": {"Pd1": -0.24, "Pd2": -0.13, "Pd3": -0.39}, "mean_basin_volumes_Å3": {"Mn": 10.6, "Ni": 11.5, "Pd": 15.6}}, "ground_state": {"method": "r²SCAN", "program": "our DFT code", "energy_above_hull_meV_per_atom": 41, "magnetic_order": "ferromagnetic"}, "run_times": {"this_property": ["Our DFT code, r²SCAN single point with Bader charges (9 atoms, 768 k-points, spin-polarised): 61 s on 16 vCPUs (AMD EPYC)."]}}